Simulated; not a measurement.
{"formula": "Sc2In4O9", "space_group": "P-3c1", "property": "point defect", "of": {"defect": "Sc vacancy"}, "method": {"name": "r²SCAN supercell at one k-point, searched from several starting structures in PBEsol, corrected for its size, and set against HSE06's band edges", "program": "VASP 6.6.1, with our DFT code for the band edges and the permittivity, and pydefect 0.10.1 for the correction", "known_error": "This sort of defect wasn't checked systematically, but donors' levels deeper than 0.1 eV were 0.4 eV from measured ones on average, and anion vacancies' 0.6 eV; formation energies were 0.5 eV off for Schottky and Frenkel pairs, nearly all in halides, and a like calculation of neutral oxygen vacancies was 0.8 eV off."}, "notes": ["Charges from +3 to −3 were calculated, in a supercell of 120 atoms whose images lie 10.9 Å apart. There, at one mean-value k-point, away from Γ, VASP relaxed 55 defect structures with PBEsol, and then, with r²SCAN, the best at each charge that the defect held. A relaxation stops, often at its first step in the second functional, once it is predicted to gain under 4 meV more in the first or 8 meV in the second, and that gain is counted. One that runs out of steps may have up to 50 meV left. The size correction (after Kumagai and Oba) uses a static permittivity of 13.3 to 15.8 by axis.", "At a charge of −1 or above, the vacancy's holes can bond the anions around it in many ways. So further starting structures brought those anions together, or moved one towards the empty site. The most promising new structures, if any, were also relaxed in r²SCAN, and count where it finds them clearly lower. A still lower one isn't ruled out.", "Each charge's spin was chosen at a k-point that splits degenerate levels, and in PBEsol unless another came close there, so a higher one may be the true one. Only the nearest neighbours are listed, so longer bonds may be left out.", "The remaining notes are on the crystal's structure and ground state.", "The gap in r²SCAN is typically 20 to 30% too narrow, by our tests."], "caution": "Some of these results are doubtful; see the notes after them.", "values": {"stable_charges": null, "transition_levels": null, "formation_energy_with_fermi_level_at_valence_band_top_eV": null, "formation_energy_with_fermi_level_in_mid_gap_eV": null}, "structure": {"cell": {"a": 5.441, "c": 14.524}, "sites": [["Sc", "4c", 0, 0, 0.1448], ["In", "4d", "1/3", "2/3", 0.0233], ["In", "4d", "1/3", "2/3", 0.3096], ["O", "6f", 0.2903, 0, 0.25], ["O", "12g", 0.0359, 0.3604, 0.9161]], "relaxed_in": "r²SCAN", "starting_structure": "a calculated one from the Alexandria database"}, "ground_state": {"method": "r²SCAN", "program": "our DFT code", "energy_above_hull_meV_per_atom": 41, "magnetic_order": "none"}, "notes_on_the_results": {"notes": ["The band edges are HSE06's, by our DFT code, 4.0 eV apart. Aligned by the mean electrostatic potential, HSE06's valence-band top lies 0.71 eV below r²SCAN's, and its conduction-band bottom 0.23 eV above r²SCAN's, whose gap is 3.07 eV with the supercell's settings. Unless it is said below, a deep level stays put while those edges move, so its depth changes by that edge's shift.", "The defect's levels aren't settled, since at a charge of +3 a run didn't finish or didn't settle.", "The study goes on without counting those runs of the defect, so none of the numbers below is settled. That leaves no calculated state at a charge of +3, though one there may be stable. It may lie far lower, so any formation energy below may be far too high, and any charge beyond those that were calculated is a guess. As the Fermi level rises through the gap, the defect's charge goes from +2 to +1, then −2, then −3. (+2/+1) lies 1.15 eV above the valence-band top and 2.86 eV below the conduction-band bottom. (+1/−2) isn't settled: at a charge of 0, a further electron may well be held like the one before it, but this method can't show by how much. The charge of +1 may not be stable at all, since the state at a charge of −1 may lie lower. (−2/−3) lies 2.10 eV above the valence-band top and 1.91 eV below the conduction-band bottom: its hole traps itself on a single O (one with 3 In neighbours). That comes from the closed shell's own orbital, counted from the band edge, which avoids the self-interaction that spreads such a carrier. This level moves with that edge, so HSE06's shift is no part of its depth.", "At a charge of −3, its 6 nearest O (at first 2.07 to 2.20 Å away) move about 0.2 Å outwards. At a charge of +1, with two unpaired electrons and 74% of the atoms' spin on two O, one O atom nearby moves 1.9 Å, into the empty site, and then has 1 O at 1.27 Å. At a charge of +2, with one unpaired electron and 80% of the atoms' spin on three O, one O atom nearby moves 2.1 Å, into the empty site, and then has 2 O at 1.33 to 1.43 Å. At a charge of −2 the defect has the trapped hole. 78% of its orbital is on one O, with 10% on another O nearby. The first O's 3 bonds to In, of 2.04 to 2.11 Å, lengthen by 0.10 Å.", "Formation energy, not settled: 4.93 eV with the Fermi level in mid-gap (3.42 eV at the valence-band top and −0.99 eV at the conduction-band bottom), under the conditions of growth that favour the defect most, with a chemical potential, counted from the element at 0 K, of −7.99 eV for Sc, in equilibrium with O₂ gas at 1000 K and 1 bar and solid Sc₂O₃ from the Materials Project. Under the conditions that favour it least, it costs 2.95 eV more. Where the energy is below zero, the defect would form until it had moved the Fermi level. These energies put the crystal 41 meV per atom above its competing phases of other formulas, so it is taken as level with them, which narrows the chemical potentials' range or fixes them.", "At a charge of −2 the defect can capture an electron from the conduction-band bottom, which frees 1.91 eV. Its luminescence isn't settled, since its levels aren't, so these numbers are only for information. The atoms then move, by 2.9 amu^½ Å in mass-weighted distance, and give 1.05 eV to phonons, so the emission peaks at 0.86 eV. Of that relaxation, 0.29 eV is the correction for the cell's size, mostly for the ions' polarisation beyond it. The motion and its forces are only those within the cell. By the forces that set off that motion, the phonons' mean energy is 53 meV, and so the Huang–Rhys factor is 20. That makes the band 0.55 eV wide at half its height in the cold, and 0.63 eV at 300 K. The two states' parabolas cross 0.18 eV up, which is the classical barrier to capture without light. Any error in HSE06's gap passes into these energies.", "These further numbers aren't settled. States at a charge of 0 and −1 aren't counted, since this method can't put a further, loosely held hole on the same footing as the trapped first one. If they are counted, then by r²SCAN's own states, at +2, +1, 0, −1, −2 and −3, without the trapped one, the metastable (−1/−2) lies 1.53 eV above the valence-band top, (+1/−2) lies 1.56 eV above the valence-band top and the metastable (+1/0) lies 1.74 eV above the valence-band top."]}, "run_times": {"this_property": ["Our DFT code, r²SCAN single point (30 atoms, 36 k-points): 14 s on 4 vCPUs (Intel Xeon).", "Our DFT code, HSE06 single point with band energies (30 atoms, 36 k-points, bands at 2 k-points): 3.5 min on 16 vCPUs (Intel Xeon).", "Our DFT code, r²SCAN single point with band energies (30 atoms, 54 k-points, bands at 4 k-points): 11 s on 4 vCPUs (Intel Xeon 6975P-C).", "Our DFT code, r²SCAN DFPT Γ-point phonons, permittivity and Born charges with their ground state (30 atoms, 36 k-points, further k-points of its own for the field's response): 2.0 min on 16 vCPUs (Intel Xeon).", "pydefect, finite-size charge corrections, 68 runs: 2 to 10 s each on 4 vCPUs (AMD EPYC), summing to 3.2 min.", "Its runs, timed or not, include those on the perfect crystal, and any on an element, but not those behind its hull of competing phases."]}}